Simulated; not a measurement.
{"formula": "YAlF6", "space_group": "Fm-3m", "property": "point defect", "of": {"defect": "Si on Al's site"}, "method": {"name": "r²SCAN supercell at one k-point, searched from several starting structures in PBEsol, relaxed in VASP, given its energies by single points in our DFT code, corrected for its size, and set against HSE06's band edges", "program": "VASP 6.6.1 for the supercells' structures, with our DFT code for their energies, our DFT code for the band edges and the permittivity, and pydefect 0.10.1 for the correction", "known_error": "Twenty donors' levels were 0.15 eV from measured ones on average, but the seven deeper than 0.1 eV were 0.4 off and the worst 1.4; formation energies were 0.5 eV off for Schottky and Frenkel pairs, nearly all in halides, and a like calculation of neutral oxygen vacancies was 0.8 eV off. All those tests but the oxygen vacancies' had VASP's energies for the supercells, and not our DFT code's. The cells weren't relaxed again in our DFT code, which would usually change the energies only slightly."}, "notes": ["The remaining notes are on the crystal's structure and ground state.", "The gap of a halide in r²SCAN is typically 25 to 35% too narrow, by our tests."], "caution": "Some of these results are doubtful; see the notes after them.", "structure": {"cell": {"a": 7.949}, "sites": [["Y", "4a", 0, 0, 0], ["Al", "4b", 0.5, 0.5, 0.5], ["F", "24e", 0.273, 0, 0]], "relaxed_in": "r²SCAN", "starting_structure": "a calculated one from the Alexandria database"}, "values": {"host_band_gap_eV": 9.56, "stable_charges": null, "transition_levels": [{"charges": "+1/0", "above_valence_band_eV": null, "below_conduction_band_eV": null}, {"charges": "0/-1", "above_valence_band_eV": null, "below_conduction_band_eV": null}], "formation_energy_with_fermi_level_at_valence_band_top_eV": {"+1": -5.79, "0": null, "-1": 10.58}, "formation_energy_with_fermi_level_in_mid_gap_eV": -1.01, "growth_for_these_energies": {"favours_the_defect": "most", "chemical_potentials_from_elements_at_0_K_eV": {"Si": 0.0, "Al": -2.61}, "in_equilibrium_with": ["the phases into which the crystal would decompose, in its place", "elemental Si", "solid AlF₃ from the Materials Project", "solid YF₃ from the Materials Project", "solid YSiF₇ (structure by analogy)"]}, "unpaired_electrons": {"+1": 0, "0": 1, "-1": 0}}, "ground_state": {"method": "r²SCAN", "program": "our DFT code", "energy_above_hull_meV_per_atom": 43, "magnetic_order": "none"}, "notes_on_the_results": {"notes": ["Charges from +1 to −3 were calculated, in a supercell of 48 atoms whose images lie 9.7 Å apart. There, at one mean-value k-point, away from Γ, VASP relaxed 18 defect structures with PBEsol, and then, with r²SCAN, the best at each charge that the defect held. A relaxation stops, often at its first step in the second functional, once it is predicted to gain under 4 meV more in the first or 8 meV in the second, and that gain is counted. One that runs out of steps may have up to 50 meV left. The size correction (after Kumagai and Oba) uses a static permittivity of 5.1.", "Aligned by the mean electrostatic potential, HSE06's valence-band top lies 1.11 eV below r²SCAN's, and its conduction-band bottom 0.27 eV above r²SCAN's, whose gap is 8.18 eV with the supercell's settings. Unless it is said below, a deep level stays put while those edges move, so its depth changes by that edge's shift.", "The formation energies and levels are from single points in our DFT code with r²SCAN, at the same k-point, on the structures that VASP relaxed: the perfect cell's and the defect's at charges of +1, 0, −1, −2 and −3, and also as the trapped electron distorts it. The elements' energies are our DFT code's too, as the chemical potentials are. The structures, the spins, the orbitals that decide which states count and the relaxation that follows a capture are VASP's. So are r²SCAN's own gap and band edges above.", "The charges' crossing (+1/−1) lies 8.19 eV above the valence-band top.", "At a charge of +1, it has 6 F at 1.70 Å, where Al had 6 F at 1.80 Å. At a charge of −1, it has 5 F at 1.86 to 1.96 Å, where Al had 6 F at 1.80 Å (of which 1 F is now 3.03 Å away), and lies 0.3 Å off the site, and one F atom has moved 2.1 Å away from the defect's site. At a charge of −3, it has 2 F at 1.79 to 1.82 Å, where Al had 6 F at 1.80 Å (of which 4 F are now 3.06 to 3.29 Å away), and lies 1.5 Å off the site, and 2 F atoms have moved 2.0 to 2.2 Å away from the defect's site. At a charge of 0 the defect has the localised electron. 46% of its orbital is on one Si, with 46% in all on five F nearby. The Si's 6 bonds to F, of 1.70 Å, lengthen by between 0.02 and 0.87 Å. The Si moves 0.18 Å relative to those neighbours. A bond breaks between one F and one Si, which part from 1.70 to 2.58 Å.", "These energies put the crystal 43 meV per atom above its competing phases of other formulas, so it is taken as level with them, which narrows the chemical potentials' range or fixes them.", "The following capture's numbers are only for information, and aren't settled, since the energy of one of its two charges isn't. At a charge of 0 the defect can capture a hole from the valence-band top, which frees 7.81 eV. The atoms then move, by 7.1 amu^½ Å in mass-weighted distance, and give 4.85 eV to phonons, so the emission peaks at 2.96 eV. Of that relaxation, 0.72 eV is the correction for the cell's size, mostly for the ions' polarisation beyond it. The motion and its forces are only those within the cell. By the forces that set off that motion, the phonons' mean energy is 45 meV, and so the Huang–Rhys factor is 109. That makes the band 1.09 eV wide at half its height in the cold, and 1.31 eV at 300 K. The two states' parabolas cross 0.45 eV up, which is the classical barrier to capture without light. Any error in HSE06's gap passes into these energies.", "At a charge of −3 at least one starting structure didn't settle, or rearranged the whole cell, and is left out.", "At a charge of 0 the electron is loosely trapped. In our tests such ones came out up to 1.1 eV deeper than in HSE06, so that charge's energy and levels aren't settled. At a charge of −3, but for the move of the conduction-band bottom to HSE06's, electrons are bound hardly more deeply than in the perfect crystal, if at all, and may lie on the host. So that charge isn't counted. Whether a charge more negative than −1 is stable isn't known, since that turns on an energy that this method can't give.", "These numbers aren't settled, and are only for information. The charges that came out stable are +1, 0, −1 and −3. A localised carrier's energy is from an orbital of the distorted cell without it, and moves with its band edge from r²SCAN to HSE06.", "F₂ is taken as no richer than at 1000 K and 1 bar, and all else is at 0 K. With the Fermi level less than 5.79 eV above the valence-band top its energy is below zero, so it would form until it had pushed the Fermi level back.", "Only the nearest neighbours are listed, so longer bonds may be left out. HSE06 often makes so wide a gap too narrow, by a few tenths of an eV or, in the widest, by over 2 eV, so levels may lie further from one edge or both than is given, and one just inside the true gap may be missed. The edges' error also passes into the formation energies of charged states, and of those with a shallow or localised carrier.", "At one or more charges, the potentials at the distant atoms, on which the correction for the supercell's size is aligned, disagree among themselves. So that correction is unusually uncertain there, and the values that it's likeliest to spoil aren't given."]}, "run_times": {"this_property": ["Our DFT code, r²SCAN single point (8 atoms, 4×4×4 k-mesh): 6 s on 4 vCPUs (Intel Xeon).", "Our DFT code, HSE06 single point (8 atoms, 4×4×4 k-mesh): 13 s on 16 vCPUs (Intel Xeon).", "Our DFT code, r²SCAN single point with band energies (8 atoms, 5×5×5 k-mesh, bands at 4 k-points): 6 s on 4 vCPUs (Intel Xeon).", "Our DFT code, r²SCAN DFPT Γ-point phonons, permittivity and Born charges with their ground state (8 atoms, 4×4×4 k-mesh, further k-points of its own for the field's response): 30 s on 4 vCPUs (Intel Xeon).", "pydefect, finite-size charge corrections, 26 runs: 1 to 3 s each on 4 vCPUs (AMD EPYC), summing to 60 s.", "Our DFT code, r²SCAN single point, 7 runs (48 atoms, 1 k-point): from 9 s to 35 s (spin-polarised) on 4 vCPUs (Intel Xeon), summing to 2.3 min.", "Our DFT code, r²SCAN single point with band energies (8 atoms, 5×5×5 k-mesh, bands at 16 k-points): 6 s on 4 vCPUs (Intel Xeon).", "Its runs, timed or not, include those on the perfect crystal, and any on an element, but not those behind its hull of competing phases."]}}